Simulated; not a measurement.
{"formula": "SrBiS2F", "space_group": "P4/nmm", "property": "electric field gradients and quadrupole couplings", "method": {"name": "r²SCAN+rVV10", "program": "dft", "known_error": "In our tests on 74 crystals, 83 quadrupole couplings of various elements lay typically 10% from the measured ones, and within 25% four times in five, though small ones can be far off."}, "notes": ["The gradients are for atoms at rest. Vzz is the tensor's principal value of largest size. A coupling is the size of eQVzz/h, for the isotope's tabulated quadrupole moment Q (Stone, IAEA, INDC(NDS)-0833, 2021, and for Bi arXiv:2503.19488). A site's number counts its element's sites in the structure's order. The gradients are calculated with harder PAW data than usual, which can change the gradients at elements other than Bi by about a tenth.", "Spin–orbit coupling is left out, which can move the gradients at and beside Bi. In our tests it moved some heavy elements' by next to nothing, and Bi's in Bi₂Se₃ by over half.", "The remaining notes are on the crystal's structure and ground state.", "The ground state's two gaps alone don't show whether spin–orbit coupling has inverted the bands.", "Without spin–orbit coupling, the gap in r²SCAN+rVV10 of a compound of Pb, Bi or Po can be far wider than the real one, as it is in PbTe and Bi₂Te₃.", "With spin–orbit coupling a gap in r²SCAN+rVV10 is usually too narrow, unless the bands are inverted, so it needn't be nearer the real one than the gap without."], "values": {"sites": {"Sr": {"Vzz_1e21_V_per_m2": 3.41, "asymmetry": 0.0, "isotope": "87Sr", "quadrupole_coupling_size_MHz": 25.2, "highest_NQR_line_MHz": 4.2}, "Bi": {"Vzz_1e21_V_per_m2": -62.2, "asymmetry": 0.0, "Vzz_axis": "along c (towards a neighbouring S)", "isotope": "209Bi", "quadrupole_coupling_size_MHz": 634, "highest_NQR_line_MHz": 106}, "S1": {"Vzz_1e21_V_per_m2": -11.7, "asymmetry": 0.0, "isotope": "33S", "quadrupole_coupling_size_MHz": 19.7, "highest_NQR_line_MHz": 9.85}, "S2": {"Vzz_1e21_V_per_m2": 11.4, "asymmetry": 0.0, "isotope": "33S", "quadrupole_coupling_size_MHz": 19.2, "highest_NQR_line_MHz": 9.59}, "F": {"Vzz_1e21_V_per_m2": 0.79, "asymmetry": 0.0}}}, "structure": {"origin_choice": 2, "cell": {"a": 4.03, "c": 13.905}, "sites": [["Sr", "2c", 0.25, 0.25, 0.1031], ["Bi", "2c", 0.25, 0.25, 0.6315], ["S", "2c", 0.25, 0.25, 0.3892], ["S", "2c", 0.25, 0.25, 0.81], ["F", "2a", 0.75, 0.25, 0]], "relaxed_in": "r²SCAN+rVV10", "starting_structure": "a measured one from the Crystallography Open Database"}, "ground_state": {"method": "r²SCAN+rVV10", "program": "dft", "energy_above_hull_meV_per_atom": 0, "magnetic_order": "none"}, "notes_on_the_results": {"notes": ["By Löwdin's projections, Bi's p orbital along the axis of Vzz holds 0.81 electrons, and the two across it 0.69 each on average. These counts move charge from anions to cations, so they compare only between sites with like neighbours, and to about 0.03 electron. So small an imbalance says little about the gradient."]}, "run_times": {"this_property": ["r²SCAN+rVV10 single point with electric field gradients (10 atoms, 243 k-points, 800 eV cutoff): 19 s on 4 vCPUs (AMD EPYC).", "r²SCAN+rVV10 single point (10 atoms, 243 k-points): 17 s on 4 vCPUs (Intel Xeon).", "Together these used 2.4 vCPU-minutes."]}}